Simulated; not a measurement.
{"subject": "A step of wet etching: the Si–N bond of Si(OH)₃–NHBH₂, attacked in water by water, with 3 further water molecules", "context": "The cluster is a free molecule that stands for one site of SiBN, with no lattice to hold it. The etchant is met in rinses and every aqueous bath. Clusters and etchants are crossed systematically, so this needn't be a workable etch, and one step's rate isn't a film's etch rate.", "cluster_smiles": "B[NH:2][Si:1](O)(O)O", "etchant_smiles": "[OH2:3]", "numbered_atoms": "1 is the centre, 2 leaves it, and 3 or an atom like it attacks. Protons on N, O, S and halogens are free to move, so the names are of the starting forms.", "total_charge": 0, "method": {"search": "A learned potential (OrbMol-v2), with a correction for the solvent that we fitted to DFT, searched at random for the complexes, intermediates and saddles, with protons passing directly or by way of the other molecules. It kept only paths on which the named etchant breaks the named bond, though a water may bind the centre too, and which leave the cluster's other bonds whole. So an attack by another of the molecules, on another bond or on a capping group may be faster. Most of that search ran on a quicker network that we taught to copy the potential, which then refined the lowest. All structures are closed shells, so no path by way of radicals, or of the solid's own electrons and holes, was searched.", "structures_and_vibrations": "B3LYP-D4 in PySCF, in a C-PCM continuum of water with SMD's radii (but at least 2 Å for metals), then converged the lowest candidates, followed each saddle downhill to both its ends by relaxations in short steps, and gave the vibrations, by differences of its forces. Its basis is def2-SVP on H to F, and def2-TZVP on heavier atoms without the main groups' f functions, with diffuse functions on N, chalcogens and halogens. Every structure, vibration and energy here is from DFT or beyond. ", "energies": "Final energies are single points by PySCF, in the def2-TZVPD basis with density fitting, in SMD's continuum of water at 25 °C, with SMD18's radii for Br and I and at least 2 Å for each metal. Elements past Kr have def2's scalar-relativistic core potentials, and there is no other relativity, no spin–orbit coupling and no counterpoise correction. The second continuum is C-PCM, with 1.2 times the van der Waals radii (1.32 Å for H, and at least 2.4 Å for metals) and no surface tensions. The values in a vacuum are on the same structures. There most ions with two or more negative charges don't bind their last electrons, which only the basis holds in. CCSD(T) is a composite estimate of its basis limit in a vacuum, with ωB97M-V's solvation energy added: Hartree–Fock in quadruple zeta, MP2's correlation extrapolated from triple and quadruple zeta (both by PySCF), and Psi4's DLPNO-CCSD(T) less its local MP2 in triple zeta, with its normal cut-offs, but for a tight one on pairs and looser ones on triples. The bases are jun-cc-pV(n+d)Z for H, B to F and Al to Cl, cc-pwCVnZ for the d block, and aug-cc-pwCVnZ less its highest diffuse shell for the heavier p block, with core potentials from Cu on. The d block's outer cores and the heavier p block's d shells are correlated, and other cores are frozen. On 14 small reactions of ours, the local approximation was 0.014 eV (0.6% of their mean size) from canonical CCSD(T) on average, and at most 0.04 eV (3%), and bound every complex a little too weakly.", "charges_and_bond_orders": "Charges, Wiberg's bond orders (both in intrinsic atomic orbitals) and frontier levels are ωB97M-V's in SMD. Atoms are numbered by their lines in that point's own structure, and angles are in degrees.", "free_energies": "A free energy adds to each method's energy the zero-point and thermal terms of a rigid rotor and harmonic oscillator, with Grimme's free-rotor entropy for soft modes, at 1 mol/L. Each state is the lowest arrangement that was found for it, with no symmetry number or entropy of conformers, so values are for one bond. Changes of conformer and of hydrogen bonds, the moves of protons away from an intermediate's centre or within the reactants' and products' complexes, and a metal's uptake of water are all taken to be fast.", "barriers_and_rates": "The barrier is the largest rise in free energy along the path, from the separate reactants, their complex, or any intermediate that is reached before that rise's top. B3LYP-D4, with estimated thermal terms, judges which minima off the path are so reached. But where such a minimum seemed deep enough to raise the barrier, and its way in lay within about 30 kJ/mol of that top, ωB97M-V at 25 °C settles it for all methods. Every method's barrier is along the path that is lowest by ωB97M-V, which needn't be its own lowest. Rates are Eyring's, with no tunnelling or recrossing. The continuum is that of pure water at 25 °C at every temperature, which is a rough stand-in for a hot or concentrated bath, and its own entropy is counted in the energy. Bringing molecules together costs a gas's entropy here, so a barrier from the separate reactants probably grows too fast with temperature, by roughly 15 kJ/mol in 100 K, and these rates give no reliable activation energy."}, "known_errors": "These calculations missed their check against measurements, in every method. On 31 measured rates of molecules in water, ωB97M-V's barriers are 13 kJ/mol (17%) off on average, which is over a hundredfold in rate. It orders 49 of 53 clearly different pairs of molecules' rates rightly, but its differences are about as far off as the measured ones are large. Against 19 etch rates of Si, Ge and their compounds, each taken as one site's barrier, it's 27 kJ/mol (30%) off, and orders only 16 of 21 clear pairs rightly, so it doesn't predict selectivities. Its 22 activation energies are 30 kJ/mol (51%) too low on average. No molecule tested an oxidation, fluoride's attack on Si, or any bond of Si or Ge but Si–O, and nothing tested HfO₂, ZrO₂, a low-k film or any III–V compound but AlN. For Si–N bonds, ωB97M-V's barriers are 38 kJ/mol (40%) too low on average against six etch rates of silicon nitride, and they wrongly make it faster than silica in dilute HF. In our own tests, three new searches in place of the one, with an earlier and less thorough way of following them up, moved 102 barriers by 4 kJ/mol (6%) on average, 13 of them by over 10, and by at most 26. Converging and vibrating the structures again in a triple-zeta basis on every atom moved 21 smaller cases' barriers by 1.2 kJ/mol (1.4%) on average, and by at most 4. The forces leave out the grid's response. Adding it, on a finer grid, moved 34 structures' free energies by 0.3 kJ/mol on average (0.4% of a typical barrier), and by at most 3.", "separate_reactants": {"about": "The zero of every level is the cluster alone at 1 mol/L, and the etchant together with its waters at 13.8 mol/L, which is pure water's 55.3 shared among such clusters, each in the continuum.", "cluster": {"centre": "Si3", "centre's_charge": 1.93, "centre's_neighbours": [{"atoms": "Si3–N2", "group": "NH(B), which leaves", "length_ang": 1.727, "bond_order": 0.69, "charge": -0.98, "hydrogen_bonds_accepted": 0}, {"atoms": "Si3–O4", "group": "OH", "length_ang": 1.638, "bond_order": 0.76, "charge": -0.91, "hydrogen_bonds_accepted": 0, "angle_from_the_leaving_atom": 103}, {"atoms": "Si3–O5", "group": "OH", "length_ang": 1.637, "bond_order": 0.75, "charge": -0.91, "hydrogen_bonds_accepted": 0, "angle_from_the_leaving_atom": 113}, {"atoms": "Si3–O6", "group": "OH", "length_ang": 1.637, "bond_order": 0.75, "charge": -0.91, "hydrogen_bonds_accepted": 0, "angle_from_the_leaving_atom": 114}], "highest_filled_eV": -10.914, "lowest_empty_eV": 0.656}, "etchant_with_its_waters": {"molecules": "4 H₂O", "highest_filled_eV": -11.552}}, "mechanism": "associative: the centre takes a new group, and the bond breaks afterwards", "lowest_path_found": [{"point": "the reactants' complex", "molecules": "BSiH₆NO₃ + 4 H₂O", "free_energy_at_25_C_kJ_per_mol": {"ωB97M-V": 13.1, "PBE0-D3(BJ)": 8.8, "r²SCAN-D4": 7.7, "LC-ωPBE-D3(BJ)": 16.0, "CCSD(T)": 15.1, "ωB97M-V in C-PCM": 11.0}, "energy_without_thermal_terms_by_ωB97M-V_kJ_per_mol": -41.2, "centre": "Si3", "centre's_charge": 1.91, "centre's_neighbours": [{"atoms": "Si3–N2", "group": "NH(B), which leaves", "length_ang": 1.727, "bond_order": 0.71, "charge": -0.97, "hydrogen_bonds_accepted": 0}, {"atoms": "Si3–O4", "group": "OH", "length_ang": 1.629, "bond_order": 0.78, "charge": -0.94, "hydrogen_bonds_accepted": 0, "angle_from_the_leaving_atom": 110}, {"atoms": "Si3–O5", "group": "OH", "length_ang": 1.63, "bond_order": 0.79, "charge": -0.93, "hydrogen_bonds_accepted": 0, "angle_from_the_leaving_atom": 105}, {"atoms": "Si3–O6", "group": "OH", "length_ang": 1.658, "bond_order": 0.7, "charge": -0.88, "hydrogen_bonds_accepted": 1, "angle_from_the_leaving_atom": 111}]}, {"point": "saddle 1", "what": "Between the two ends of its descents, Si3–O7 forms, H17 moves from O7 to O10 and H23 moves from O10 to O9.", "unstable_mode_per_cm": "688i", "that_mode_mostly_changes": ["O9–H23", "O10–H23"], "free_energy_at_25_C_kJ_per_mol": {"ωB97M-V": 94.9, "PBE0-D3(BJ)": 85.6, "r²SCAN-D4": 76.6, "LC-ωPBE-D3(BJ)": 92.8, "CCSD(T)": 103.3, "ωB97M-V in C-PCM": 100.3}, "energy_without_thermal_terms_by_ωB97M-V_kJ_per_mol": 38.2, "note": "By ωB97M-V, with the thermal terms, it lies under a neighbouring minimum, and so is no barrier from that side.", "centre": "Si3", "centre's_charge": 1.84, "centre's_neighbours": [{"atoms": "Si3–N2", "group": "NH(B), which leaves", "length_ang": 1.785, "bond_order": 0.65, "charge": -0.94, "hydrogen_bonds_accepted": 0}, {"atoms": "Si3–O4", "group": "OH", "length_ang": 1.709, "bond_order": 0.65, "charge": -0.89, "hydrogen_bonds_accepted": 1, "angle_from_the_leaving_atom": 119}, {"atoms": "Si3–O5", "group": "OH", "length_ang": 1.707, "bond_order": 0.65, "charge": -0.88, "hydrogen_bonds_accepted": 1, "angle_from_the_leaving_atom": 123}, {"atoms": "Si3–O6", "group": "OH", "length_ang": 1.753, "bond_order": 0.59, "charge": -0.96, "hydrogen_bonds_accepted": 0, "angle_from_the_leaving_atom": 94}, {"atoms": "Si3–O7", "group": "OH", "length_ang": 1.801, "bond_order": 0.51, "charge": -0.87, "hydrogen_bonds_accepted": 1, "angle_from_the_leaving_atom": 89}], "other_changing_bonds": [{"atoms": "O7–H17", "length_ang": 1.46, "bond_order": 0.23}, {"atoms": "O9–H23", "length_ang": 1.23, "bond_order": 0.4}, {"atoms": "O10–H17", "length_ang": 1.051, "bond_order": 0.61}, {"atoms": "O10–H23", "length_ang": 1.192, "bond_order": 0.44}]}, {"point": "intermediate 1", "what": "an adduct", "molecules": "BSiH₇NO₄⁻ + H₃O⁺ + 2 H₂O", "free_energy_at_25_C_kJ_per_mol": {"ωB97M-V": 96.2, "PBE0-D3(BJ)": 87.8, "r²SCAN-D4": 80.0, "LC-ωPBE-D3(BJ)": 95.5, "CCSD(T)": 103.0, "ωB97M-V in C-PCM": 102.5}, "energy_without_thermal_terms_by_ωB97M-V_kJ_per_mol": 27.8, "centre": "Si3", "centre's_charge": 1.84, "centre's_neighbours": [{"atoms": "Si3–N2", "group": "NH(B), which leaves", "length_ang": 1.858, "bond_order": 0.56, "charge": -0.91, "hydrogen_bonds_accepted": 0}, {"atoms": "Si3–O4", "group": "OH", "length_ang": 1.778, "bond_order": 0.55, "charge": -0.9, "hydrogen_bonds_accepted": 1, "angle_from_the_leaving_atom": 176}, {"atoms": "Si3–O5", "group": "OH", "length_ang": 1.716, "bond_order": 0.61, "charge": -0.86, "hydrogen_bonds_accepted": 1, "angle_from_the_leaving_atom": 92}, {"atoms": "Si3–O6", "group": "OH", "length_ang": 1.69, "bond_order": 0.7, "charge": -0.92, "hydrogen_bonds_accepted": 0, "angle_from_the_leaving_atom": 93}, {"atoms": "Si3–O7", "group": "OH", "length_ang": 1.706, "bond_order": 0.65, "charge": -0.89, "hydrogen_bonds_accepted": 1, "angle_from_the_leaving_atom": 88}]}, {"point": "saddle 2", "what": "Between the two ends of its descents, Si3–N2 breaks and H21 moves from O9 to N2.", "unstable_mode_per_cm": "956i", "that_mode_mostly_changes": ["N2–H21", "O9–H21"], "free_energy_at_25_C_kJ_per_mol": {"ωB97M-V": 111.9, "PBE0-D3(BJ)": 104.0, "r²SCAN-D4": 95.2, "LC-ωPBE-D3(BJ)": 109.4, "CCSD(T)": 118.5, "ωB97M-V in C-PCM": 118.1}, "energy_without_thermal_terms_by_ωB97M-V_kJ_per_mol": 58.5, "centre": "Si3", "centre's_charge": 1.85, "centre's_neighbours": [{"atoms": "Si3–N2", "group": "NH(B), which leaves", "length_ang": 1.917, "bond_order": 0.47, "charge": -0.92, "hydrogen_bonds_accepted": 1}, {"atoms": "Si3–O4", "group": "OH", "length_ang": 1.703, "bond_order": 0.65, "charge": -0.88, "hydrogen_bonds_accepted": 1, "angle_from_the_leaving_atom": 87}, {"atoms": "Si3–O5", "group": "OH", "length_ang": 1.687, "bond_order": 0.69, "charge": -0.92, "hydrogen_bonds_accepted": 0, "angle_from_the_leaving_atom": 88}, {"atoms": "Si3–O6", "group": "OH", "length_ang": 1.698, "bond_order": 0.65, "charge": -0.88, "hydrogen_bonds_accepted": 1, "angle_from_the_leaving_atom": 89}, {"atoms": "Si3–O7", "group": "OH", "length_ang": 1.762, "bond_order": 0.6, "charge": -0.96, "hydrogen_bonds_accepted": 0, "angle_from_the_leaving_atom": 177}], "other_changing_bonds": [{"atoms": "N2–H21", "length_ang": 1.352, "bond_order": 0.35}, {"atoms": "O9–H21", "length_ang": 1.183, "bond_order": 0.46}]}, {"point": "the products' complex", "molecules": "SiH₄O₄ + BH₄N + 3 H₂O", "free_energy_at_25_C_kJ_per_mol": {"ωB97M-V": -29.8, "PBE0-D3(BJ)": -31.2, "r²SCAN-D4": -35.3, "LC-ωPBE-D3(BJ)": -25.9, "CCSD(T)": -26.4, "ωB97M-V in C-PCM": -28.9}, "energy_without_thermal_terms_by_ωB97M-V_kJ_per_mol": -80.3, "centre": "Si3", "centre's_charge": 1.95, "centre's_neighbours": [{"atoms": "Si3–N2", "group": "NH₂(B), which leaves", "length_ang": 4.693, "bond_order": 0, "charge": -0.78, "hydrogen_bonds_accepted": 0}, {"atoms": "Si3–O4", "group": "OH", "length_ang": 1.629, "bond_order": 0.77, "charge": -0.94, "hydrogen_bonds_accepted": 0}, {"atoms": "Si3–O5", "group": "OH", "length_ang": 1.626, "bond_order": 0.77, "charge": -0.94, "hydrogen_bonds_accepted": 0}, {"atoms": "Si3–O6", "group": "OH", "length_ang": 1.655, "bond_order": 0.7, "charge": -0.89, "hydrogen_bonds_accepted": 1}, {"atoms": "Si3–O7", "group": "OH", "length_ang": 1.635, "bond_order": 0.75, "charge": -0.91, "hydrogen_bonds_accepted": 0}]}], "barrier": {"at_25_C_kJ_per_mol": {"ωB97M-V": 111.9, "PBE0-D3(BJ)": 104.0, "r²SCAN-D4": 95.2, "LC-ωPBE-D3(BJ)": 109.4, "CCSD(T)": 118.5, "ωB97M-V in C-PCM": 118.1}, "range_over_the_methods_kJ_per_mol": 23.3, "that_range_as_percent_of_ωB97M-V's_barrier": 21, "by_ωB97M-V_it_runs": "from the separate reactants to saddle 2", "its_parts_by_ωB97M-V_kJ_per_mol": {"energy_in_a_vacuum": 49.1, "the_continuum": 9.4, "zero_point_energy": 5.5, "thermal_enthalpy": -5.8, "minus_T_times_entropy": 53.7}, "the_same_rise_by_the_structures'_B3LYP-D4_kJ_per_mol": 116.1}, "rates": [{"celsius": 25, "barrier_by_ωB97M-V_kJ_per_mol": 111.9, "log10_of_the_rate_per_second_in_pure_water": {"ωB97M-V": -6.8, "PBE0-D3(BJ)": -5.4, "r²SCAN-D4": -3.9, "LC-ωPBE-D3(BJ)": -6.4, "CCSD(T)": -8.0, "ωB97M-V in C-PCM": -7.9}}, {"celsius": 80, "barrier_by_ωB97M-V_kJ_per_mol": 122.0, "log10_of_the_rate_per_second_in_pure_water": {"ωB97M-V": -5.2, "PBE0-D3(BJ)": -4.0, "r²SCAN-D4": -2.7, "LC-ωPBE-D3(BJ)": -4.8, "CCSD(T)": -6.2, "ωB97M-V in C-PCM": -6.1}}, {"celsius": 160, "barrier_by_ωB97M-V_kJ_per_mol": 136.9, "log10_of_the_rate_per_second_in_pure_water": {"ωB97M-V": -3.5, "PBE0-D3(BJ)": -2.6, "r²SCAN-D4": -1.5, "LC-ωPBE-D3(BJ)": -3.2, "CCSD(T)": -4.3, "ωB97M-V in C-PCM": -4.3}}], "another_path": {"mechanism": "direct: no adduct of the new group was found to lie on the path", "points": ["the reactants' complex", {"point": "saddle 3", "what": "Between the two ends of its descents, Si3–O8 forms, Si3–N2 breaks, H17 moves from O7 to O10, H20 moves from O8 to O9, H22 moves from O9 to O7 and H24 moves from O10 to N2.", "unstable_mode_per_cm": "728i", "that_mode_mostly_changes": ["N2–H24", "O10–H24"], "free_energy_at_25_C_kJ_per_mol": {"ωB97M-V": 113.8, "PBE0-D3(BJ)": 108.7, "r²SCAN-D4": 97.3, "LC-ωPBE-D3(BJ)": 111.4, "CCSD(T)": 122.8, "ωB97M-V in C-PCM": 124.1}, "energy_without_thermal_terms_by_ωB97M-V_kJ_per_mol": 62.3, "centre": "Si3", "centre's_charge": 1.83, "centre's_neighbours": [{"atoms": "Si3–N2", "group": "NH(B), which leaves", "length_ang": 1.936, "bond_order": 0.46, "charge": -0.92, "hydrogen_bonds_accepted": 1}, {"atoms": "Si3–O4", "group": "OH", "length_ang": 1.687, "bond_order": 0.68, "charge": -0.93, "hydrogen_bonds_accepted": 0, "angle_from_the_leaving_atom": 86}, {"atoms": "Si3–O5", "group": "OH", "length_ang": 1.686, "bond_order": 0.68, "charge": -0.92, "hydrogen_bonds_accepted": 0, "angle_from_the_leaving_atom": 91}, {"atoms": "Si3–O6", "group": "OH", "length_ang": 1.686, "bond_order": 0.69, "charge": -0.92, "hydrogen_bonds_accepted": 0, "angle_from_the_leaving_atom": 89}, {"atoms": "Si3–O8", "group": "OH", "length_ang": 1.773, "bond_order": 0.56, "charge": -0.91, "hydrogen_bonds_accepted": 1, "angle_from_the_leaving_atom": 175}], "other_changing_bonds": [{"atoms": "N2–H24", "length_ang": 1.4, "bond_order": 0.3}, {"atoms": "O7–H17", "length_ang": 1.52, "bond_order": 0.2}, {"atoms": "O10–H17", "length_ang": 1.034, "bond_order": 0.64}, {"atoms": "O10–H24", "length_ang": 1.147, "bond_order": 0.5}]}, "the products' complex"], "barrier_at_25_C_kJ_per_mol": {"ωB97M-V": 113.8, "PBE0-D3(BJ)": 108.7, "r²SCAN-D4": 97.3, "LC-ωPBE-D3(BJ)": 111.4, "CCSD(T)": 122.8, "ωB97M-V in C-PCM": 124.1}}, "net_reaction": {"about": "That bond's reaction with the neutral reagent, between separate molecules in the continuum with no explicit water, each at 1 mol/L but for water, which is pure. Against eight measured equilibria, ωB97M-V's net reactions are 28 kJ/mol (109%) too favourable for the four in which HF replaces a borate's OH, and 6 (47%) off on average for the rest.", "smiles": "BN[Si](O)(O)O + O >> BN + O[Si](O)(O)O", "free_energy_at_25_C_kJ_per_mol": {"ωB97M-V": -57.4, "PBE0-D3(BJ)": -55.7, "r²SCAN-D4": -60.5, "LC-ωPBE-D3(BJ)": -55.7, "CCSD(T)": -55.9, "ωB97M-V in C-PCM": -61.4}, "energy_without_thermal_terms_by_ωB97M-V_kJ_per_mol": -45.7}, "other_saddles_or_held_points": {"about": "These are the structures' own B3LYP-D4 energies, with no thermal terms, above the reactants' complex. None is on the paths above.", "list": [{"between": ["the reactants' complex", "an adduct"], "is_a_saddle": true, "energy_kJ_per_mol": 66.2, "changing_bonds_ang": ["Si–O 2.27"]}, {"between": ["the products' complex", "an adduct"], "is_a_saddle": true, "energy_kJ_per_mol": 116.5, "changing_bonds_ang": ["N–Si 2.16"]}, {"between": ["intermediate 1", "a side reaction's product"], "is_a_saddle": true, "energy_kJ_per_mol": 124.2, "changing_bonds_ang": ["N–H 1.25", "O–H 1.28"]}, {"between": ["an adduct", "a side reaction's product"], "is_a_saddle": true, "energy_kJ_per_mol": 125.0, "changing_bonds_ang": ["N–H 1.25", "O–H 1.29"]}, {"between": ["an adduct", "a side reaction's product"], "is_a_saddle": true, "energy_kJ_per_mol": 135.0, "changing_bonds_ang": ["N–H 1.29", "O–H 1.23", "O–H 1.02", "O–H 1.58"]}, {"between": ["the products' complex", "an adduct"], "is_a_saddle": true, "energy_kJ_per_mol": 142.6, "changing_bonds_ang": ["N–Si 2.70", "N–H 1.85"]}]}, "starts_in_the_search": 8766, "series": ["Si(OH)₃ bound to N, in which what changes is the group that leaves", "Si(OH)₃–NHBH₂ with each etchant"], "structures_ang": {"the separate cluster": ["B -0.529 1.111 1.648", "N 0.400 0.400 0.871", "Si 0.089 -0.394 -0.631", "O 1.532 -1.084 -0.985", "O -1.148 -1.463 -0.547", "O -0.454 0.610 -1.805", "H -0.183 1.625 2.686", "H -1.674 1.200 1.268", "H 1.357 0.346 1.222", "H 1.635 -1.573 -1.815", "H -1.106 -2.162 0.122", "H 0.081 1.384 -2.036"], "the reactants' complex": ["B -1.456 1.636 -3.510", "N -0.558 0.666 -3.038", "Si -0.341 0.136 -1.409", "O -1.585 -0.807 -0.945", "O 1.098 -0.629 -1.388", "O -0.366 1.426 -0.367", "O -1.151 -1.809 1.519", "O 1.993 -0.066 2.783", "O -0.573 0.816 2.332", "O 1.588 -1.972 0.901", "H -2.159 2.229 -2.725", "H -1.520 1.875 -4.693", "H 0.010 0.185 -3.738", "H -1.517 -1.225 -0.041", "H 1.343 -1.147 -0.576", "H 0.300 2.120 -0.489", "H 1.862 -1.316 1.595", "H -0.217 -2.075 1.372", "H 1.101 0.350 2.692", "H 2.622 0.628 2.534", "H -1.071 -0.944 1.978", "H -1.061 1.465 2.860", "H -0.569 1.158 1.408", "H 2.226 -2.700 0.946"], "saddle 1": ["B -3.555 -1.106 -0.344", "N -2.201 -1.133 -0.003", "Si -0.873 0.052 -0.141", "O -0.068 0.203 -1.642", "O -0.252 0.907 1.200", "O -1.935 1.403 -0.489", "O 0.303 -1.239 0.301", "O 2.471 1.233 -1.528", "O 2.377 1.345 1.132", "O 2.498 -1.032 1.491", "H -4.240 -2.091 -0.174", "H -4.075 -0.118 -0.818", "H -1.885 -2.030 0.365", "H -0.513 0.851 -2.207", "H -0.762 1.716 1.351", "H -2.800 1.149 -0.839", "H 1.567 -1.190 1.029", "H 0.380 -1.925 -0.377", "H 1.587 0.796 -1.624", "H 3.114 0.583 -1.850", "H 2.528 1.392 0.141", "H 1.378 1.350 1.211", "H 2.553 0.154 1.385", "H 2.403 -1.268 2.428"], "intermediate 1": ["B -2.671 -0.623 1.361", "N -1.963 -0.964 0.220", "Si -0.800 -0.047 -0.902", "O 0.388 0.740 -1.965", "O -0.628 1.237 0.223", "O -1.960 0.093 -2.122", "O 0.269 -1.373 -0.789", "O 2.783 1.368 -1.038", "O 1.732 1.195 1.261", "O 1.643 -1.361 1.584", "H -3.411 -1.415 1.908", "H -2.570 0.488 1.852", "H -2.119 -1.922 -0.097", "H 0.037 1.521 -2.415", "H -1.261 1.176 0.961", "H -2.836 -0.210 -1.844", "H 1.090 -1.508 0.775", "H 1.016 -1.300 -1.401", "H 1.912 1.109 -1.473", "H 3.408 0.658 -1.251", "H 2.296 1.283 0.392", "H 0.772 1.309 0.914", "H 1.773 0.202 1.516", "H 1.099 -1.659 2.330"], "saddle 2": ["B 0.556 1.432 2.032", "N -0.083 1.127 0.791", "Si 0.948 0.737 -0.778", "O -0.524 0.702 -1.633", "O 1.752 2.199 -0.532", "O 1.489 -0.686 -0.025", "O 1.911 0.458 -2.226", "O -2.727 -0.784 -1.089", "O -1.641 -0.804 1.304", "O 0.248 -2.617 1.402", "H 0.115 2.299 2.751", "H 1.515 0.790 2.387", "H -0.798 1.822 0.563", "H -0.391 0.654 -2.591", "H 2.404 2.379 -1.225", "H 2.202 -1.113 -0.523", "H 0.774 -1.968 0.866", "H 1.721 -0.365 -2.696", "H -3.526 -0.239 -1.159", "H -1.977 -0.194 -1.362", "H -0.884 0.078 1.082", "H -2.171 -0.896 0.454", "H -1.051 -1.616 1.375", "H 0.140 -3.394 0.834"], "the products' complex": ["B -2.713 -1.252 0.046", "N -1.956 -1.432 -1.106", "Si 1.093 0.574 1.845", "O 2.163 1.387 0.924", "O 1.091 -1.033 1.599", "O -0.383 1.244 1.513", "O 1.488 0.737 3.423", "O -0.997 1.631 -1.215", "O 1.115 -1.666 -1.022", "O 1.584 0.963 -1.700", "H -3.915 -1.137 -0.041", "H -2.162 -1.206 1.121", "H -2.373 -1.519 -2.030", "H 2.056 1.320 -0.059", "H 1.102 -1.347 0.655", "H -1.169 0.772 1.832", "H 1.407 1.608 3.839", "H 2.016 1.374 -2.464", "H -0.944 -1.577 -1.103", "H -1.474 0.798 -1.379", "H 1.771 -2.318 -1.312", "H -0.835 1.608 -0.247", "H 0.643 1.280 -1.696", "H 1.392 -0.807 -1.421"], "saddle 3": ["B 0.209 -1.191 2.715", "N 0.622 -1.150 1.359", "Si 1.047 0.456 0.365", "O 1.247 -0.571 -0.959", "O -0.424 1.151 0.808", "O 2.366 0.709 1.383", "O -2.102 -0.393 -1.862", "O 1.385 1.845 -0.684", "O -0.497 1.654 -2.633", "O -1.399 -1.952 0.033", "H 0.547 -2.091 3.448", "H -0.534 -0.332 3.139", "H 1.303 -1.882 1.140", "H 1.521 -0.112 -1.765", "H -0.894 0.711 1.530", "H 2.920 1.453 1.104", "H -1.647 -1.298 -0.729", "H -2.960 0.005 -1.647", "H 1.250 2.700 -0.252", "H 0.194 1.814 -1.935", "H -0.989 2.486 -2.703", "H -1.512 0.370 -2.114", "H -1.154 -2.797 -0.384", "H -0.498 -1.587 0.642"]}, "run_times": ["search by a learned potential (OrbMol-v2) plus a model of solvation (24 atoms): 486 s on 32 vCPUs (Intel Xeon).", "convergence of saddles, with the descents to their ends, by B3LYP-D4 in C-PCM water, in PySCF, 8 runs (24 atoms): 272 to 1,071 s each on 8 vCPUs (AMD EPYC, Intel Xeon).", "relaxation of the lowest candidates by B3LYP-D4 in C-PCM water, in PySCF, 3 runs (24 atoms): 243 to 301 s each on 8 vCPUs (AMD EPYC, Intel Xeon).", "vibrations by B3LYP-D4 in C-PCM water, in PySCF, 6 runs (24 atoms): 398 to 638 s each on 16 vCPUs (AMD EPYC, Intel Xeon).", "def2-TZVPD single points in PySCF, in four functionals in SMD water, and in ωB97M-V also in C-PCM and a vacuum, 13 runs (3 to 24 atoms): 18 to 699 s each on 4 vCPUs (AMD EPYC, Intel Xeon).", "search by a learned potential (OrbMol-v2) plus a model of solvation, 2 runs (12 atoms): 90 to 287 s each on 16 vCPUs (AMD EPYC).", "relaxation of the lowest candidates by B3LYP-D4 in C-PCM water, in PySCF, 5 runs (3 to 12 atoms): 17 to 150 s each on 4 vCPUs (AMD EPYC).", "vibrations by B3LYP-D4 in C-PCM water, in PySCF, 5 runs (3 to 12 atoms): 7 to 235 s each on 4 vCPUs (AMD EPYC, Intel Xeon).", "search by a learned potential (OrbMol-v2) plus a model of solvation, 3 runs (3 to 9 atoms): 10 to 208 s each on 4 vCPUs (AMD EPYC, Intel Xeon)."]}